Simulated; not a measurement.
{"formula": "CaB3O3(OH)5·4H2O", "space_group": "P2_1/c", "property": "the elastic constants, and the bulk, shear and Young's moduli", "method": {"name": "small strains, starting from the crystal as relaxed in optB86b-vdW", "program": "VASP 6.6.1", "run_in": "optB86b-vdW", "as_run": ["VASP strained the relaxed crystal, in optB86b-vdW."], "in_general": "The cell is strained slightly along each independent direction, its atoms are relaxed, and the elastic constants are read from the stresses, in the ground state's own method and magnetic order. The moduli are Hill's means for a dense polycrystal at 0 K. They say how a perfect crystal gives at first, and nothing of when it yields or breaks. Our DFT code, VASP or ABINIT gives the forces and stresses, and our own scripts fit the constants to them. Outside our DFT code they also relax the atoms, and they correct VASP's stress for its cutoff.", "caveats": ["The moduli of chains, molecules or separate atoms can depend strongly on how dispersion forces are treated. In our tests on seven such crystals, rVV10 multiplied r²SCAN's bulk modulus by 1.0 to 2.1, most in a noble gas and least in those with hydrogen bonds."]}, "notes": ["VASP strained the relaxed crystal, in optB86b-vdW.", "The moduli of chains, molecules or separate atoms can depend strongly on how dispersion forces are treated. In our tests on seven such crystals, rVV10 multiplied r²SCAN's bulk modulus by 1.0 to 2.1, most in a noble gas and least in those with hydrogen bonds."], "values": {"bulk_modulus_in_GPa": 34, "shear_modulus_in_GPa": 16, "Young's_modulus_in_GPa": 42}, "structure": {"cell": {"a": 8.339, "b": 11.357, "c": 10.907, "beta": 113.22}, "sites": [["Ca", "4e", 0.1404, 0.1422, 0.0189], ["H", "4e", 0.039, 0.7024, 0.7983], ["H", "4e", 0.2007, 0.72, 0.0267], ["H", "4e", 0.1977, 0.0494, 0.4214], ["H", "4e", 0.167, 0.0989, 0.5915], ["H", "4e", 0.285, 0.1024, 0.2893], ["H", "4e", 0.3353, 0.5967, 0.6519], ["H", "4e", 0.3494, 0.5891, 0.849], ["H", "4e", 0.3498, 0.1431, 0.5931], ["H", "4e", 0.3817, 0.0786, 0.8964], ["H", "4e", 0.3731, 0.7238, 0.8323], ["H", "4e", 0.3425, 0.2369, 0.3092], ["H", "4e", 0.4502, 0.6362, 0.1954], ["H", "4e", 0.5023, 0.6504, 0.4837], ["B", "4e", 0.015, 0.527, 0.7507], ["B", "4e", 0.1885, 0.6094, 0.4448], ["B", "4e", 0.2394, 0.5814, 0.231], ["O", "4e", 0.0029, 0.653, 0.7174], ["O", "4e", 0.0354, 0.5347, 0.3778], ["O", "4e", 0.1025, -0.0049, 0.6805], ["O", "4e", 0.1177, 0.7242, 0.4637], ["O", "4e", 0.1958, 0.4959, 0.8425], ["O", "4e", 0.2204, 0.15, 0.5433], ["O", "4e", 0.294, 0.6261, 0.3594], ["O", "4e", 0.3256, 0.6098, 0.1498], ["O", "4e", 0.2996, 0.5499, 0.569], ["O", "4e", 0.3371, 0.1678, 0.252], ["O", "4e", 0.3815, 0.1535, 0.9405], ["O", "4e", 0.4256, 0.6472, 0.8269]], "relaxed_in": "optB86b-vdW", "starting_structure": "one from the Crystallography Open Database (Clark, Acta Crystallographica, 1959, doi:10.1107/S0365110X59000457), to which we added H by geometry"}, "notes_on_the_results": {"notes": ["Elastic constants in GPa (atoms relaxed under strains of about 1%, x along a and y in the plane of a and b): C₁₁ = 63.7, C₁₂ = 20.5, C₁₃ = 20.3, C₂₂ = 51.1, C₂₃ = 29.9, C₃₃ = 54.1, C₄₄ = 26.6, C₅₅ = 11.4, C₆₆ = 16.1, C₁₅ = 1.3, C₂₅ = 0.9, C₃₅ = −2.6, C₄₆ = −1.7.", "A polycrystal, by Hill's mean: bulk modulus 34.5 GPa, shear modulus 16.3 GPa, Young's modulus 42.3 GPa, Poisson's ratio 0.30."]}, "run_times": {"this_calculation": ["The learned potential PET-OMat, finite-difference Hessian to precondition DFT's relaxation, 9 runs (116 atoms): 56 to 96 s each on 4 vCPUs, summing to 11 min.", "VASP, optB86b-vdW relaxation in a fixed cell for the elastic constants, 9 runs (116 atoms, 24 k-points): from 32 min (2 steps) to 2.1 h (6 steps) on 32 vCPUs, summing to 11 h.", "Together these used 341 vCPU-hours."]}}